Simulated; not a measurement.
{"formula": "Ba4PdAu2", "space_group": "C2/m", "property": "optical response and colour of a metal", "method": {"name": "r²SCAN", "program": "dft", "known_error": "In our tests on 21 metals, its reflectance near 633 nm missed the measured one by 4 percentage points in the median, but by 19 to 28 in copper, TiN and AuAl₂, and in an earlier test by 38 in VN."}, "notes": ["The spectrum is that of independent particles, without local fields or spin–orbit coupling. The free electrons' damping isn't calculated, but taken as 0.1 eV. The transitions between bands are smeared by 0.1 eV, and their lifetimes, which would smooth peaks and dips, are left out.", "A reflectance is a flat surface's at normal incidence, and the colour is that of its mirror reflection in daylight. They and ε are means over polarisations. The film is free-standing and has that mean ε, and the sunlight is AM1.5G. The sphere is far smaller than the wavelength, and a value for a range is a mean over photon energy. The dip is the lowest clear local minimum from 390 to 750 nm, and its place is only rough.", "r²SCAN puts the filled d bands of Au too high, so any transitions from them begin too low, in a true metal by some tenths of an eV.", "The lowest plasmon is taken as the first energy at which ε₁ rises through zero with an ε₂ under 2, or under 5 if that zero is sharp. The strongest peak of energy loss can lie far higher."], "structure": {"cell": {"a": 17.163, "b": 4.687, "c": 8.069, "beta": 118.1}, "sites": [["Ba", "4i", 0.1254, 0, 0.4466], ["Ba", "4i", 0.3768, 0, 0.0318], ["Pd", "2a", 0, 0, 0], ["Au", "4i", 0.2566, 0, 0.2576]], "relaxed_in": "r²SCAN", "starting_structure": "a calculated one from the Alexandria database"}, "values": {"unscreened_plasma_energy_of_free_electrons_eV": 2.31, "least_unscreened_plasma_energy_over_polarisations_eV": 2.08, "polarisation_of_plasmon_and_onset": "in the direction in which the crystal conducts best", "lowest_plasmon_eV": 7.0, "interband_onset_eV": null, "reflectance_percent": {"450 nm": 24, "550 nm": 53, "633 nm": 55, "650 nm": 56}, "permittivity_at_633_nm": {"ε1": -4.4, "ε2": 8.5}, "dip_in_reflectance": {"wavelength_nm": 440, "reflectance_percent": 23}, "interband_ε2": {"0.5 eV": 39, "0.75 eV": 26, "1 eV": 18, "1.25 eV": 18, "1.5 eV": 15, "2 eV": 8.0, "3 eV": 4.3, "5 eV": 4.0}, "plasmonic_quality_−ε1/ε2_at_633_nm": 0.52, "colour_CIELAB": {"L*": 76, "a*": -6, "b*": 31, "C*": 32}, "sunlight_absorbed_by_an_opaque_piece_percent": 50, "daylight_through_a_10_nm_film_percent": 55, "width_of_hyperbolic_range_eV": 0.0, "absorption_of_a_small_sphere_in_water_um2_per_um3": {"400 to 700 nm": 38, "700 to 1350 nm": 9.1}, "mean_interband_ε2_from_800_to_2500_nm": 21}, "ground_state": {"method": "r²SCAN", "program": "dft", "energy_above_hull_meV_per_atom": 44, "magnetic_order": "none"}, "notes_on_the_results": {"notes": ["The free electrons' plasma energy is 2.31 eV (2.4 along b, 2.4 at 18° from a and 2.1 at 46° from c). The plasmon is given for light polarised in the direction in which the crystal conducts best. That polarisation's ε₁ first rises through zero at 1.01 eV, but with an ε₂ of 13 that is too damped to count as a plasmon. The lowest zero that is sharp, or has little loss, is the plasmon at 7.00 eV.", "Up to 8 eV, the mean ε₂ of the transitions between bands has local peaks of 4.8 at 3.4 eV and 4.6 at 4.5 eV. For light polarised in the direction in which the crystal conducts best, the ε₂ of the transitions between bands is already over 1 at 0.3 eV, the lowest energy that is looked at, so no onset is given. A clear window, in which it stays under 1 just above the plasmon, is looked for only where the plasmon lies under 5 eV.", "At 633 nm, by axis, ε is −7.1 + 5.6i at 11° from a, −4.3 + 11i at 17° from c and −1.8 + 9.2i along b. Depending on the polarisation, the reflectance runs from 45 to 67%, a contrast of 22 points.", "Between 0.5 and 5 eV, a small sphere of it in water absorbs with its most prominent peak at 2.44 eV, where its cross-section for each volume is 59 μm² per μm³ and ε is −2.8 + 3.3i for the polarisation that absorbs most. The sphere's plasmon needs ε₁ near −3.5 and a small ε₂.", "From 5.24 eV to 5.73 eV, ε₁ is negative for one polarisation and positive for another, and that is the widest of several such stretches. But to count as hyperbolic it has to be larger in size than ε₂ in both, and no such range is 0.05 eV wide. Within that stretch it comes nearest at 5.33 eV, where ε is −0.39 + 4.0i nearly perpendicular to the bc plane and 0.42 + 4.0i at 4° from c."]}, "run_times": {"this_property": ["r²SCAN single point with independent-particle optics (7 atoms, 243 k-points, 149 bands, k·p interpolation between the k-points): 2.4 min on 4 vCPUs (Intel Xeon)."]}}